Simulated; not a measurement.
{"formula": "WMoTeSe3", "space_group": "P-6m2", "property": "piezoelectric response", "method": {"name": "r²SCAN+rVV10, from the Berry phases and stresses of strained cells, the Born charges and the vibrations at Γ, at 0 K, with the response to a field in r²SCAN", "program": "dft", "known_error": "In our tests of r²SCAN on three crystals like wurtzite, d₃₃ was 2 to 20% from the measured one, and a soft crystal's coefficients, or those whose electrons' and atoms' parts largely cancel, can be much further off."}, "notes": ["The coefficients are the independent ones of one domain, in Voigt's notation, with x along a and y in the plane of a and b. e is for a held strain, and d for a free crystal. Both change sign in the inverted crystal.", "The values leave out spin–orbit coupling.", "The remaining notes are on the crystal's structure and ground state.", "Without spin–orbit coupling, a narrow gap in r²SCAN+rVV10 of a compound of Sb, Te, Hg or Tl can be too wide as well as too narrow."], "caution": "Some of these results are doubtful; see the notes after them.", "values": {"largest_longitudinal_e_C_per_m2": 0.13, "largest_longitudinal_d_pC_per_N": 0.9, "largest_shear_d_pC_per_N": 1.9, "size_of_hydrostatic_d_pC_per_N": 0.0, "largest_longitudinal_g_mV_m_per_N": 6.1, "largest_thickness_coupling_k2_percent": 0.1, "largest_shear_thickness_coupling_k2_percent": 0.2, "largest_clamped_film_e31f_C_per_m2": 0.16, "largest_harvesting_figure_GPa": 0.17, "e_C_per_m2": {"e22": 0.13}, "d_pC_per_N": {"d22": 0.9}, "elastic_constants_GPa": {"C11": 180, "C12": 40.3, "C13": 11.1, "C33": 47.2, "C44": 16.3}}, "structure": {"cell": {"a": 3.356, "c": 26.845}, "sites": [["W", "2g", 0, 0, 0.2426], ["Mo", "1c", "1/3", "2/3", 0], ["Mo", "1d", "1/3", "2/3", 0.5], ["Te", "2g", 0, 0, 0.4304], ["Se", "2g", 0, 0, 0.0611], ["Se", "2h", "1/3", "2/3", 0.1813], ["Se", "2h", "1/3", "2/3", 0.304]], "relaxed_in": "r²SCAN+rVV10", "starting_structure": "a calculated one from the Alexandria database"}, "ground_state": {"method": "r²SCAN+rVV10", "program": "dft", "energy_above_hull_meV_per_atom": 26, "magnetic_order": "none"}, "notes_on_the_results": {"notes": ["The longitudinal e is largest in size along the lattice's [1 −1 0], at +0.13 C/m². Of that, +0.05 comes from the electrons with the atoms held, and +0.08 from the atoms' shifts, to which the vibration at 242 cm⁻¹ (72% Mo and 27% Te, by kinetic energy) gives +0.10.", "A plate's most nearly longitudinal thickness vibration has a coupling k² of up to 0.1%, with the plate's normal along the lattice's [1 −1 0]. Along it, the static permittivity with the cell held is 17.2, and the stiffness against stretching is 180 GPa. A shear thickness vibration's k² is up to 0.2%, with the normal along a. Its motion is along (x, y, z) = (0.00, 1.00, 0.00), with an e of 0.13 C/m² in size and a stiffness at zero field of 69.7 GPa. The static permittivity along that normal is 17.2.", "In a film that its substrate holds in the plane, the transverse coefficient e₃₁,f, which is the charge on its faces for a stretch in the plane, is up to 0.16 C/m² in size, with the film's normal along the lattice's [1 −1 0]. With that normal, e₃₁,f is −0.16 C/m² for a stretch along (x, y, z) = (0.50, 0.87, 0.00), against −0.01 for one across that. Of the −0.16, −0.06 comes from the electrons with the atoms held, and −0.10 from the atoms' shifts, to which the vibration at 242 cm⁻¹ (72% Mo and 27% Te, by kinetic energy) gives −0.12. The harvesting figure e₃₁,f²/ε is up to 0.17 GPa, with the normal along the lattice's [1 −1 0], where the film's relative permittivity is 17.2.", "In size, the largest longitudinal d is 0.9 pC/N, along the lattice's [1 −1 0]. The largest voltage coefficient g of a plate with electrodes on its faces, which is d over the free crystal's permittivity, both along its normal, is 6.1 mV m/N, along the lattice's [1 −1 0]. The largest shear coefficient of any cut is 1.9 pC/N in size, with the field along a, and the shear in a plane that contains the field. The crystal isn't polar, so an equal pressure on all sides gives no polarisation.", "The lowest vibration at Γ, at 16 cm⁻¹, is too near zero to tell whether the crystal would distort."]}, "run_times": {"this_property": ["r²SCAN+rVV10 finite-difference Γ-point phonons with their ground state (12 atoms, 242 k-points): 4.2 min on 16 vCPUs (Intel Xeon).", "r²SCAN DFPT permittivity and Born charges with their ground state (12 atoms, 242 k-points, further k-points of its own for the field's response): 70 s on 16 vCPUs (Intel Xeon).", "r²SCAN+rVV10 single point with Berry-phase polarisation, 3 runs (12 atoms, 392 k-points): 58 to 59 s each on 4 vCPUs (Intel Xeon), summing to 2.9 min.", "r²SCAN+rVV10 single point with Berry-phase polarisation, 2 runs (12 atoms, 392 k-points): 18 to 19 s each on 16 vCPUs (AMD EPYC).", "Together these used 1.8 vCPU-hours."]}}